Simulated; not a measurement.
{"formula": "InGa3P4", "space_group": "P-43m", "property": "Raman spectrum", "method": {"name": "harmonic modes at Γ, from force constants, Born charges and Raman tensors by perturbation theory in r²SCAN, with Placzek's formula for a powder's areas at 532 nm and 300 K, off resonance", "program": "The DFT code, with our own scripts for the modes, their symmetries and their areas", "known_error": "In our tests on 40 insulators, half of 110 measured Raman lines were met within 1.4%, and nine in ten within 7%; the line of largest area was the one that is measured strongest in 8 of 10 crystals (whose spectra we took from memory), and no efficiency was set against a measured one."}, "notes": ["Strongest means of largest area. Widths aren't calculated, and a narrow line may stand taller.", "Only a few kinds of bond are examined in naming a mode's motion, so it may also stretch others.", "The remaining notes are on the crystal's structure and ground state.", "The gap in r²SCAN is typically 20 to 30% too narrow, by our tests."], "caution": "Some of these results are doubtful; see the notes after them.", "structure": {"cell": {"a": 5.566}, "sites": [["In", "1a", 0, 0, 0], ["Ga", "3c", 0, 0.5, 0.5], ["P", "4e", 0.2602, 0.2602, 0.2602]], "relaxed_in": "r²SCAN", "starting_structure": "an ordered model of a disordered alloy, made by putting other elements into a structure from the Materials Project or the Crystallography Open Database and relaxing it with the learned potential PET-OMat"}, "values": {"lines_allowed_by_symmetry": 6, "strongest_line_cm-1": 340, "strongest_line_percent_of_area": 64, "strongest_line_efficiency_1e-9_per_cm_per_sr": 760, "total_efficiency_1e-9_per_cm_per_sr": 1200, "lines": [{"frequency_cm-1": 87, "symmetry": "T2", "area_percent_of_strongest": 23, "kinetic_energy_and_motion": "In 47%, Ga 36%, P 17%"}, {"frequency_cm-1": 233, "symmetry": "T2", "area_percent_of_strongest": 2, "kinetic_energy_and_motion": "Ga 83%, In 16%"}, {"frequency_cm-1": 340, "symmetry": "T2", "area_percent_of_strongest": 100, "kinetic_energy_and_motion": "P 71%, Ga 24%; stretches Ga–P"}, {"frequency_cm-1": 349, "symmetry": "E", "area_percent_of_strongest": "<1", "kinetic_energy_and_motion": "P 100%; stretches Ga–P"}, {"frequency_cm-1": 351, "symmetry": "T2", "area_percent_of_strongest": 1, "kinetic_energy_and_motion": "P 83%; stretches Ga–P and In–P"}, {"frequency_cm-1": 368, "symmetry": "A1", "area_percent_of_strongest": 31, "kinetic_energy_and_motion": "P 100%; stretches In–P"}], "optical_modes_by_where_symmetry_allows_them": {"Raman": "A1 + E", "Raman and infrared": "4T2", "neither Raman nor infrared": "2T1"}, "mean_electronic_permittivity": 9.54}, "ground_state": {"method": "r²SCAN", "program": "dft", "energy_above_hull_meV_per_atom": 25, "magnetic_order": "none"}, "notes_on_the_results": {"notes": ["With a least direct gap of only 1.60 eV in r²SCAN, the Raman strengths are rough, and in our test a gap of 1.2 eV gave ZnO the wrong strongest line. They grow fast as a gap narrows, so any error in the gap shows in them, and a laser of 2.33 eV that is near the real gap, or above it, gives other strengths, by resonance.", "Polar modes are given at their transverse frequencies, with only the Raman area that is scattered within about 15 cm⁻¹ of those. Their longitudinal and oblique waves scatter at other frequencies, up to 379 cm⁻¹, and are left out of the lines, the total and the shares.", "A separate calculation of its harmonic spectrum, by frozen waves, found no imaginary mode at its own wavevectors."]}, "run_times": {"this_property": ["r²SCAN DFPT Γ-point phonons, permittivity and Born charges with their ground state (8 atoms, 5×5×5 k-mesh, 7×7×7 k-mesh for the density and further k-points of its own for the field's response): 20 s on 16 vCPUs (AMD EPYC).", "r²SCAN DFPT Raman tensors and χ⁽²⁾ with their ground state (8 atoms, 4×4×4 k-mesh, 8×8×8 k-mesh for the density and further k-points of its own for the field's response): 62 s on 16 vCPUs (AMD EPYC).", "Together these used 22 vCPU-minutes."]}}